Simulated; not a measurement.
{"formula": "Rh3Al", "space_group": "P6_3/mmc", "property": "optical response and colour of a metal", "method": {"name": "r²SCAN", "program": "dft", "known_error": "In our tests on 21 metals, its reflectance near 633 nm missed the measured one by 4 percentage points in the median, but by 19 to 28 in copper, TiN and AuAl₂, and in an earlier test by 38 in VN."}, "notes": ["The spectrum is that of independent particles, without local fields or spin–orbit coupling. The free electrons' damping isn't calculated, but taken as 0.1 eV. The transitions between bands are smeared by 0.1 eV, and their lifetimes, which would smooth peaks and dips, are left out.", "A reflectance is a flat surface's at normal incidence, and the colour is that of its mirror reflection in daylight. They and ε are means over polarisations. The film is free-standing and has that mean ε, and the sunlight is AM1.5G. The sphere is far smaller than the wavelength, and a value for a range is a mean over photon energy. The dip is the lowest clear local minimum from 390 to 750 nm, and its place is only rough.", "The lowest plasmon is taken as the first energy at which ε₁ rises through zero with an ε₂ under 2, or under 5 if that zero is sharp. The strongest peak of energy loss can lie far higher. Over 8 eV ε₁ often grazes zero, so the plasmon can be many eV wide, and another zero could have counted. Its energy hasn't been tested against measurement."], "caution": "The crystal's structure or ground state is in some doubt; see the notes after the results.", "values": {"unscreened_plasma_energy_of_free_electrons_eV": 3.81, "least_unscreened_plasma_energy_over_polarisations_eV": 3.7, "polarisation_of_plasmon_and_onset": "none, as they are those of the mean ε", "lowest_plasmon_eV": 21.39, "interband_onset_eV": null, "reflectance_percent": {"450 nm": 59, "550 nm": 68, "633 nm": 70, "650 nm": 70}, "permittivity_at_633_nm": {"ε1": -15, "ε2": 33}, "dip_in_reflectance": {"wavelength_nm": 440, "reflectance_percent": 58}, "interband_ε2": {"0.5 eV": 111, "0.75 eV": 68, "1 eV": 64, "1.25 eV": 67, "1.5 eV": 42, "2 eV": 31, "3 eV": 18, "5 eV": 6.4}, "plasmonic_quality_−ε1/ε2_at_633_nm": 0.46, "colour_CIELAB": {"L*": 86, "a*": 1, "b*": 7, "C*": 7}, "sunlight_absorbed_by_an_opaque_piece_percent": 31, "daylight_through_a_10_nm_film_percent": 16, "width_of_hyperbolic_range_eV": 0.0, "absorption_of_a_small_sphere_in_water_um2_per_um3": {"400 to 700 nm": 12, "700 to 1350 nm": 2.8}, "mean_interband_ε2_from_800_to_2500_nm": 67}, "structure": {"cell": {"a": 5.4, "c": 4.33}, "sites": [["Rh", "6h", 0.8327, 0.6654, 0.25], ["Al", "2c", "1/3", "2/3", 0.25]], "relaxed_in": "r²SCAN", "starting_structure": "a calculated one from the Open Quantum Materials Database"}, "ground_state": {"method": "r²SCAN", "program": "dft", "energy_above_hull_meV_per_atom": 82, "magnetic_order": "none"}, "notes_on_the_results": {"notes": ["The free electrons' plasma energy is 3.81 eV (3.7 across c and 4.0 along c). The mean ε₁ first rises through zero at 0.85 eV, but with an ε₂ of 61 that is too damped to count as a plasmon. The lowest zero that is sharp, or has little loss, is the plasmon at 21.39 eV.", "The mean ε₂ of the transitions between bands is already over 1 at 0.3 eV, the lowest energy that is looked at, so no onset is given. A clear window, in which it stays under 1 just above the plasmon, is looked for only where the plasmon lies under 5 eV.", "At 633 nm, depending on the polarisation, it reflects 72% across c and 68% along c, a contrast of 3 points by the unrounded values.", "The absorption of a small sphere of it in water has no strong, clear peak between 0.5 and 5 eV, but rises to 82 μm² per μm³ by 5 eV. The sphere's plasmon needs ε₁ near −3.5 and a small ε₂.", "From 6.91 eV to 7.56 eV, ε₁ is negative for one polarisation and positive for another, and that is the widest of several such stretches. But to count as hyperbolic it has to be larger in size than ε₂ in both, and no such range is 0.05 eV wide. Within that stretch it comes nearest at 6.99 eV, where ε is −0.22 + 3.6i across c and 0.19 + 3.3i along c.", "The remaining notes are on the crystal's structure and ground state.", "Another structure of this formula, one built by analogy with a form of Rh₃Ga, in space group I4/mmm, lies 15 meV per atom below the crystal."]}, "run_times": {"this_property": ["r²SCAN single point with independent-particle optics (8 atoms, 640 k-points, 120 bands, k·p interpolation between the k-points): 91 s on 4 vCPUs (Intel Xeon)."]}}